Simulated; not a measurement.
{"material": "amorphous Co₅₆B₃₅Si₉", "nominal_atomic_percent": {"B": 35.0, "Co": 56.0, "Si": 9.0}, "how_its_cells_were_made": "The learned potential PET-OMat-S 1.0 cooled 4 melts of about 100 atoms (starting temperature 2400 to 2600 K) at 65 to 73 K/ps, with its pressure corrected to DFT's, to 45% of their starting temperature, and then to 300 K in a few ps. VASP, in r²SCAN at one k-point, with collinear spin from a ferromagnetic start, then relaxed each glass's atoms and volume at 0 K. So fast a quench leaves more disorder than a real glass has, and the composition may really crystallise or unmix.", "cell": "Number 3 of 4. One cell's values scatter about the glass's.", "atoms_in_the_cell": {"B": 35, "Co": 55, "Si": 9}, "structure": {"method": "A learned potential's quench, relaxed in r²SCAN by VASP.", "cubic_cell_side_angstrom": 9.574, "positions_angstrom": {"B": [[5.32, 2.3, 5.27], [0.72, 9.19, 3.47], [8.05, 0.94, 7.2], [8.42, 6.23, 8.09], [0.33, 2.4, 2.06], [2.1, 5.2, 2.41], [0.28, 5.1, 9.05], [2.45, 4.62, 6.25], [7.58, 9.04, 0.09], [5.17, 4.81, 2.17], [3.64, 4.87, 4.75], [3.29, 8.61, 5.5], [4.25, 0.56, 8.07], [8.73, 3.86, 6.23], [6.0, 4.16, 7.9], [3.5, 2.95, 0.97], [0.67, 1.85, 0.32], [5.22, 6.12, 5.17], [6.9, 7.89, 7.12], [7.88, 1.8, 1.66], [9.27, 0.13, 5.07], [0.04, 3.5, 4.58], [0.66, 6.48, 5.23], [3.08, 9.56, 0.04], [6.49, 1.46, 6.31], [5.86, 8.47, 2.6], [6.81, 8.49, 4.0], [6.79, 2.24, 4.34], [0.02, 7.97, 2.38], [8.58, 6.39, 2.73], [2.96, 3.4, 7.35], [2.85, 7.92, 3.75], [2.9, 3.68, 9.08], [6.64, 7.33, 5.41], [8.89, 2.49, 7.37]], "Co": [[4.64, 0.43, 6.03], [6.0, 2.82, 2.07], [1.85, 8.49, 1.77], [6.74, 5.85, 6.83], [1.29, 6.13, 0.87], [6.78, 7.2, 9.02], [6.75, 3.53, 6.11], [2.49, 5.4, 8.2], [0.46, 5.27, 6.85], [3.83, 6.16, 3.15], [1.25, 8.5, 5.34], [4.5, 4.8, 6.6], [2.22, 1.3, 1.5], [4.73, 8.46, 9.2], [5.49, 4.25, 4.21], [0.1, 4.73, 2.59], [8.49, 1.94, 5.48], [1.12, 9.51, 9.17], [8.68, 3.45, 0.81], [8.41, 1.36, 9.12], [7.66, 7.98, 1.84], [8.55, 8.68, 8.04], [4.58, 1.41, 0.3], [5.64, 0.68, 3.83], [9.42, 0.39, 1.64], [8.51, 5.23, 4.72], [8.69, 7.18, 6.3], [8.06, 4.25, 8.18], [0.8, 1.63, 3.89], [6.46, 0.47, 1.3], [0.73, 3.29, 8.46], [8.41, 5.85, 0.61], [2.86, 6.59, 5.58], [1.61, 3.66, 1.09], [6.32, 0.31, 8.07], [6.18, 4.81, 0.35], [3.49, 2.9, 5.27], [2.61, 1.75, 8.47], [8.26, 2.93, 3.25], [4.94, 7.53, 6.82], [1.17, 2.95, 6.16], [1.63, 4.68, 4.45], [2.86, 0.31, 3.87], [4.13, 8.93, 1.94], [4.91, 2.43, 7.45], [3.45, 3.76, 2.88], [1.28, 6.78, 3.4], [7.32, 9.27, 5.75], [2.84, 8.8, 7.45], [3.63, 5.11, 0.84], [6.47, 6.51, 3.5], [4.78, 8.05, 4.36], [8.68, 7.82, 4.14], [8.0, 0.55, 3.49], [0.5, 0.72, 7.06]], "Si": [[1.01, 7.52, 7.46], [4.15, 1.64, 2.58], [6.5, 2.58, 9.29], [2.78, 7.39, 9.42], [5.33, 6.84, 1.32], [4.79, 5.96, 8.53], [7.31, 4.73, 2.41], [2.41, 1.03, 6.0], [9.41, 7.84, 0.33]]}}, "density": {"method": "The volume that VASP's r²SCAN gave after the learned potential's quench.", "known_error": "Against 31 measured amorphous metals it was 3% high on average, and its root-mean-square error in a change was 9%.", "g_per_cm3": 7.33}}